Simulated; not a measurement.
{"formula": "LaCoRu", "space_group": "Imma", "property": "optical response and colour of a metal", "method": {"name": "r²SCAN", "program": "dft", "known_error": "In our tests on 21 metals, its reflectance near 633 nm missed the measured one by 4 percentage points in the median, but by 19 to 28 in copper, TiN and AuAl₂, and in an earlier test by 38 in VN."}, "notes": ["The spectrum is that of independent particles, without local fields or spin–orbit coupling. The free electrons' damping isn't calculated, but taken as 0.1 eV. The transitions between bands are smeared by 0.1 eV, and their lifetimes, which would smooth peaks and dips, are left out.", "A reflectance is a flat surface's at normal incidence, and the colour is that of its mirror reflection in daylight. They and ε are means over polarisations. The film is free-standing and has that mean ε, and the sunlight is AM1.5G. The sphere is far smaller than the wavelength, and a value for a range is a mean over photon energy.", "These are the figures of the magnetic order that is given, and can change much with that order. The plasma energy and colour can be far off if the moments are false. r²SCAN misplaces the f levels of La, so the transitions from or to them are unreliable.", "The lowest plasmon is taken as the first energy at which ε₁ rises through zero with an ε₂ under 2, or under 5 if that zero is sharp. The strongest peak of energy loss can lie far higher. Over 8 eV ε₁ often grazes zero, so the plasmon can be many eV wide, and another zero could have counted. Its energy hasn't been tested against measurement.", "The remaining notes are on the crystal's structure and ground state.", "r²SCAN puts the magnetic metals Cr, Fe and Co too low in energy beside many of their compounds, so one that has been made can seem unstable, most of all where that element is among its competing phases.", "r²SCAN can give a metal moments that are too large, or that the real one lacks, and can choose the wrong order."], "caution": "The crystal's structure or ground state is in some doubt; see the notes after the results.", "structure": {"cell": {"a": 5.518, "b": 5.816, "c": 6.825}, "sites": [["La", "4e", 0, 0.25, 0.6141], ["Co", "4a", 0, 0, 0], ["Ru", "4c", 0.25, 0.25, 0.25]], "relaxed_in": "r²SCAN", "starting_structure": "a calculated one from the Alexandria database"}, "values": {"unscreened_plasma_energy_of_free_electrons_eV": 3.38, "least_unscreened_plasma_energy_over_polarisations_eV": 2.75, "polarisation_of_plasmon_and_onset": "along c", "lowest_plasmon_eV": 13.12, "interband_onset_eV": null, "reflectance_percent": {"450 nm": 56, "550 nm": 57, "633 nm": 60, "650 nm": 60}, "permittivity_at_633_nm": {"ε1": 0.98, "ε2": 31}, "interband_ε2": {"0.5 eV": 51, "0.75 eV": 38, "1 eV": 34, "1.25 eV": 36, "1.5 eV": 35, "2 eV": 30, "3 eV": 21, "5 eV": 9.3}, "colour_CIELAB": {"L*": 80, "a*": 2, "b*": 1, "C*": 3}, "sunlight_absorbed_by_an_opaque_piece_percent": 41, "daylight_through_a_10_nm_film_percent": 16, "width_of_hyperbolic_range_eV": 0.0, "absorption_of_a_small_sphere_in_water_um2_per_um3": {"400 to 700 nm": 11, "700 to 1350 nm": 3.4}, "mean_interband_ε2_from_800_to_2500_nm": 37}, "ground_state": {"method": "r²SCAN", "program": "dft", "energy_above_hull_meV_per_atom": 74, "magnetic_order": "ferromagnetic"}, "notes_on_the_results": {"notes": ["The free electrons' plasma energy is 3.38 eV (3.5 along a, 2.7 along b and 3.8 along c). The plasmon is given for light polarised along c, where the crystal conducts best. That polarisation's ε₁ first rises through zero at 0.68 eV, but with an ε₂ of 36 that is too damped to count as a plasmon. The lowest zero that is sharp, or has little loss, is the plasmon at 13.12 eV.", "For light polarised along c, the ε₂ of the transitions between bands is already over 1 at 0.3 eV, the lowest energy that is looked at, so no onset is given. A clear window, in which it stays under 1 just above the plasmon, is looked for only where the plasmon lies under 5 eV.", "At 633 nm, by axis, ε is −3.7 + 29i along a, 1.4 + 25i along b and 5.3 + 38i along c. Depending on the polarisation, it reflects 62% along a, 57% along b and 62% along c, a contrast of 5 points.", "The absorption of a small sphere of it in water has no strong, clear peak between 0.5 and 5 eV, but rises to 55 μm² per μm³ by 5 eV. The sphere's plasmon needs ε₁ near −3.5 and a small ε₂.", "From 1.77 eV to 2.88 eV, ε₁ is negative for one polarisation and positive for another, and that is the widest of several such stretches. But to count as hyperbolic it has to be larger in size than ε₂ in both, and no such range is 0.05 eV wide. Within that stretch it comes nearest at 2.24 eV, where ε is −3.1 + 21i along a, 2.8 + 20i along b and 1.6 + 33i along c.", "The remaining notes are on the crystal's structure and ground state.", "The crystal's relaxation moved far from the starting structure."]}, "run_times": {"this_property": ["r²SCAN single point with independent-particle optics (6 atoms, 864 k-points, 125 bands, k·p interpolation between the k-points, spin-polarised): 87 s on 16 vCPUs (AMD EPYC)."]}}